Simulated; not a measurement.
{"formula": "Ca4Ag3Au2", "space_group": "P-3m1", "property": "relaxed structure and formation energy", "method": {"name": "r²SCAN", "program": "dft", "known_error": "On alloys and other crystals with few anions or none in our tests, it missed measured formation enthalpies by 0.05 eV per atom and volumes by 1.5% on average. Its competing phases and elements may have used any of our builds. Put on one zero, their energies agreed within 0.13 meV per atom in nine of ten, but about one magnetic run in fifty ended in another state."}, "notes": ["A learned potential took the relaxation's first steps, and DFT finished it. No distortion of lower symmetry was looked for, except any that an order of spins or orbitals brings, so the crystal may be unstable against one.", "The values with spin–orbit coupling rest on a further run, with no atom moved. All the others leave it out.", "The hull is built from a list of measured and predicted phases of these elements, in the same method. Most of those were relaxed by a learned potential and then loosely by DFT, which in a few left the potential's cell as it was.", "In our tests the cohesive energies of 22 transition metals missed by 0.4 eV per atom on average, and a compound carries its elements' errors in proportion.", "The states at the Fermi level are averaged over about 0.1 eV.", "A label such as Ca1 counts that element's sites, in the structure's order.", "The formation energy is relative to fcc Ca, fcc Ag and fcc Au.", "Our list of phases has no other structure of this formula, so none was compared."], "structure": {"cell": {"a": 4.946, "c": 10.16}, "sites": [["Ca", "2c", 0, 0, 0.3307], ["Ca", "2d", "1/3", "2/3", 0.1101], ["Ag", "1a", 0, 0, 0], ["Ag", "2d", "1/3", "2/3", 0.5135], ["Au", "2d", "1/3", "2/3", 0.8035]], "relaxed_in": "r²SCAN", "before_relaxation": {"source": "a calculated one from the Alexandria database", "space_group": "P-3m1", "cell": {"a": 5.02, "c": 10.073}, "sites": [["Ca", "2c", 0, 0, 0.3311], ["Ca", "2d", "1/3", "2/3", 0.1117], ["Ag", "1a", 0, 0, 0], ["Ag", "2d", "1/3", "2/3", 0.5055], ["Au", "2d", "1/3", "2/3", 0.8031]]}}, "values": {"formation_energy_eV_per_atom": -0.486, "energy_above_hull_meV_per_atom": 58, "cohesive_energy_eV_per_atom": 3.13, "band_gap_eV": 0.0, "states_at_fermi_level_per_eV_per_atom": 0.44, "unenhanced_sommerfeld_coefficient_mJ_per_K2_per_mol_of_atoms": 1.05, "density_g_per_cm3": 6.77, "volume_Å3_per_atom": 23.91, "magnetic_order": "none", "formation_energy_with_spin_orbit_eV_per_atom": -0.49, "band_gap_with_spin_orbit_eV": 0.0, "states_at_fermi_level_with_spin_orbit_per_eV_per_atom": 0.43, "dimensions_of_bonding": 3, "is_polar": false, "nearest_neighbours_Å": {"Ag–Ag": 2.87, "Ag–Au": 2.95, "Ca–Au": 2.99, "Ca–Ag": 3.07}, "neighbours": {"Ca1": "3 Au at 3.16 Å, 7 Ag (3 at 3.26, 1 at 3.36 and 3 at 3.41 Å) and 4 Ca (1 at 3.44 and 3 at 3.63 Å)", "Ca2": "4 Au (3 at 2.99 and 1 at 3.11 Å), 3 Ag at 3.07 Å and 6 Ca at 3.63 Å", "Ag1": "8 Ca (6 at 3.07 and 2 at 3.36 Å) and 6 Au at 3.48 Å", "Ag2": "3 Ag at 2.87 Å, 1 Au at 2.95 Å and 6 Ca (3 at 3.26 and 3 at 3.41 Å)", "Au": "4 Ag (1 at 2.95 and 3 at 3.48 Å) and 7 Ca (3 at 2.99, 1 at 3.11 and 3 at 3.16 Å)"}, "lowest_mixture_of_other_formulas": [{"formula": "Ca2AgAu", "space_group": "Pmc2_1", "share_of_atoms": 0.444, "formation_energy_eV_per_atom": -0.586, "structure_is_from": "OQMD"}, {"formula": "CaAg2", "space_group": "Imma", "share_of_atoms": 0.333, "formation_energy_eV_per_atom": -0.28, "structure_is_from": "the Materials Project"}, {"formula": "CaAu", "space_group": "P2_1/m", "share_of_atoms": 0.222, "formation_energy_eV_per_atom": -0.853, "structure_is_by_analogy": true}], "energy_above_that_mixture_meV_per_atom": 58}, "notes_on_the_results": {"notes": ["No lower state came from starting with parallel spins."]}, "run_times": {"relaxation_and_ground_state": ["The learned potential PET-MAD, first guess at the structure, which DFT may not use (9 atoms): 9 s on 4 vCPUs (AMD EPYC).", "r²SCAN single point, 5 runs (9 atoms): from 10 s (196 k-points, light settings) to 20 s (500 k-points) on 4 vCPUs (AMD EPYC), summing to 73 s.", "r²SCAN relaxation (9 atoms, 243 k-points, 5 steps): 13 s on 16 vCPUs (AMD EPYC).", "r²SCAN single point with band energies (9 atoms, 243 k-points, bands at 139 k-points): 13 s on 16 vCPUs (AMD EPYC).", "r²SCAN single point with density of states (9 atoms, 108 k-points, 864-point k-mesh for the density of states): 21 s on 4 vCPUs (AMD EPYC).", "r²SCAN+SOC single point with density of states (9 atoms, 108 k-points, 864-point k-mesh for the density of states): 27 s on 16 vCPUs (AMD EPYC).", "Together these used 21 vCPU-minutes."]}}